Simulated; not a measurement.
{"material": "amorphous Ge₃₅Ga₇Se₅₈", "family": "infrared chalcogenide glasses", "design": {"base": "Se", "second": "Ga", "second_percent": 7, "third": "Ge", "third_percent": 35, "fourth": null, "fourth_percent": 0}, "nominal_atomic_percent": {"Ga": 7.0, "Ge": 35.0, "Se": 58.0}, "method": "One cell of this glass, which learned potentials quenched from the melt and DFT then relaxed. One cell's values scatter about the glass's. The melts were cooled under a load, which was chosen to bring six trial glasses near their measured densities. So fast a quench leaves more disorder than a real glass has, and the composition may really crystallise or unmix. VASP then calculated the cells in r²SCAN+rVV10 at one k-point, without spin. A cell counts as relaxed if no force is over 0.15 eV/Å. A learned potential proposes how the ions follow a strain or a field, and directions in which it slides are pinned. That can leave one cell's modulus a fifth too high. The moduli are Voigt's averages, an upper bound. Neighbours are counted within 0.4 Å of the sum of their covalent radii but not across four-membered rings, and their means are over the atoms. The mean bond length averages each kind of bond's median. The formation energy is from the elements' crystals and molecules, whose runs had their own cutoff and k-meshes, with no correction. The electrons' responses are plain r²SCAN's. The spectrum is of independent electrons on a finer mesh, with the empty bands raised by HSE06's shift. Tauc's line is fitted where α is 100,000 to 400,000 per cm. The index is at 1550 nm, from that spectrum alone. The index leaves out the defects' absorption, below the Tauc gap or under 0.25 eV in r²SCAN. A nearly gapless cell's index can be a fifth from the others'.", "check_against_measurements": {"summary": "Against measurements on chalcogenide films and glasses, this method's mean error, and its root-mean-square error in a change, were: density 3% low and 4% (32 cases, and 1 with no value); Young's modulus 14% low and 20% (32 cases); index 7% high and 11% (18 cases); dielectric constant κ 4% high and 24% (8 cases, and 2 with no value); Tauc gap 22% low and 29% (27 cases). Over amorphous materials of all sorts, they were 1% high and 2% for 50 bond lengths, and 1% high and 13% for 53 coordination numbers. Between like materials the Tauc gap did no better than predicting no change. There were too few cases to judge dielectric constant κ. No formation energy or thermal conductivity was compared.", "properties": {"density": {"bar": "met", "least_change_taken_as_resolved": "10%"}, "Young's modulus": {"bar": "missed, with an error in a change of 20%, against a bar of 13% and 44% for predicting no change", "least_change_taken_as_resolved": "22%"}, "refractive index": {"bar": "missed, with an error in a change of 11%, against a bar of 3.5% and 22% for predicting no change", "least_change_taken_as_resolved": "13%"}, "mean bond length": {"bar": "missed, with an error in a change of 2.7% among films, against a bar of 2% and 22% for predicting no change", "least_change_taken_as_resolved": "4%"}, "mean coordination number": {"bar": "missed, with an error in a change of 13% (15% among films), against a bar of 10% and 69% for predicting no change", "least_change_taken_as_resolved": "17%"}}, "failed": {"Tauc gap, between like materials": "an error in a change of 29%, against a bar of 9% and 24% for predicting no change"}}, "atoms_in_the_cell": {"Ga": 6, "Ge": 35, "Se": 58}, "density_g_per_cm3": 4.54, "youngs_modulus_gpa": 24.744, "mean_coordination": 2.747, "mean_bond_length_angstrom": 2.41, "formation_energy_ev_per_atom": -0.24, "static_dielectric_constant": 12.306, "refractive_index": 2.783, "tauc_gap_ev": 1.407, "bulk_modulus_gpa": 17.931, "shear_modulus_gpa": 9.742, "electronic_dielectric_constant": 7.402, "hse06_gap_between_levels_at_gamma_ev": 1.402, "failures": [], "structure_from_the_learned_potential": {"cubic_cell_side_angstrom": 13.968, "positions_angstrom": {"Ga": [[10.459, 6.787, 6.139], [3.521, 10.694, 13.545], [6.582, 10.356, 4.896], [10.683, 1.022, 3.748], [3.126, 5.234, 6.785], [5.574, 4.688, 2.071]], "Ge": [[1.965, 4.632, 2.952], [1.149, 8.111, 6.81], [11.174, 13.072, 11.2], [4.966, 13.546, 3.998], [2.275, 1.439, 2.477], [11.032, 7.613, 12.549], [3.052, 10.547, 4.796], [3.104, 9.26, 10.53], [9.715, 3.003, 6.462], [9.919, 10.132, 6.05], [13.812, 5.905, 7.076], [6.623, 6.369, 13.353], [5.234, 13.355, 12.031], [9.702, 9.523, 3.735], [5.684, 5.38, 10.019], [9.067, 10.398, 9.203], [3.204, 13.889, 9.689], [12.225, 1.448, 13.839], [5.866, 3.114, 12.551], [13.183, 4.845, 0.542], [0.664, 9.529, 12.835], [10.575, 5.604, 9.55], [12.044, 6.766, 3.199], [3.24, 7.286, 13.667], [12.157, 9.816, 12.557], [11.903, 13.634, 6.954], [7.264, 2.292, 4.233], [0.917, 11.623, 7.647], [9.818, 12.53, 6.467], [2.136, 0.629, 6.447], [10.568, 10.324, 0.442], [8.86, 12.596, 12.16], [11.631, 0.581, 9.25], [10.921, 3.276, 10.567], [5.895, 6.992, 7.101]], "Se": [[6.2, 7.599, 9.491], [0.848, 13.344, 9.288], [12.822, 6.344, 9.201], [7.56, 1.711, 6.48], [9.274, 13.118, 4.251], [12.235, 5.229, 5.431], [12.952, 13.432, 12.714], [0.833, 6.25, 1.58], [9.483, 7.281, 10.794], [0.978, 9.34, 4.756], [12.177, 0.405, 1.991], [4.689, 8.94, 4.592], [3.24, 7.47, 7.781], [6.043, 12.534, 5.802], [0.186, 2.853, 13.666], [13.038, 2.38, 9.944], [8.486, 12.7, 8.411], [11.302, 4.809, 1.885], [9.504, 8.128, 0.345], [9.052, 5.574, 7.692], [3.885, 1.348, 7.978], [3.68, 1.494, 4.635], [3.139, 11.899, 6.819], [1.894, 11.29, 11.806], [11.805, 10.876, 10.443], [10.293, 2.467, 12.802], [3.014, 6.051, 4.499], [0.612, 2.891, 3.646], [6.46, 0.729, 2.545], [12.073, 1.625, 5.691], [9.53, 7.064, 3.906], [7.362, 3.891, 10.676], [9.207, 12.264, 0.513], [11.479, 8.723, 7.053], [4.82, 12.134, 10.016], [1.238, 4.043, 7.503], [12.517, 5.75, 12.416], [4.796, 8.938, 12.51], [11.655, 10.217, 2.544], [4.308, 5.183, 11.977], [7.85, 10.642, 11.355], [5.385, 7.008, 1.447], [5.056, 12.378, 0.193], [3.274, 12.118, 2.995], [9.607, 1.867, 9.091], [3.468, 0.996, 11.783], [9.378, 3.014, 3.472], [0.503, 9.534, 8.649], [5.227, 4.477, 7.769], [7.293, 4.137, 0.44], [1.872, 9.535, 0.969], [6.104, 4.344, 4.34], [7.769, 9.327, 6.748], [7.346, 0.501, 11.994], [13.373, 12.076, 5.911], [3.472, 3.558, 1.397], [1.371, 7.658, 11.573], [7.675, 10.142, 2.775]]}}, "structure_relaxed_by_dft": {"cubic_cell_side_angstrom": 14.024, "positions_angstrom": {"Ga": [[10.604, 6.808, 6.15], [3.594, 10.654, 13.575], [6.529, 10.368, 4.802], [10.689, 0.965, 3.72], [3.289, 5.454, 6.879], [5.548, 4.68, 2.036]], "Ge": [[1.953, 4.676, 3.046], [1.205, 8.182, 6.936], [11.16, 13.166, 11.219], [4.872, 13.583, 4.024], [2.288, 1.471, 2.575], [11.084, 7.644, 12.637], [3.014, 10.567, 4.836], [3.003, 9.352, 10.488], [9.668, 2.922, 6.385], [9.912, 10.166, 6.095], [13.971, 5.978, 7.15], [6.635, 6.376, 13.359], [5.254, 13.367, 12.165], [9.74, 9.56, 3.754], [5.74, 5.433, 9.983], [9.11, 10.5, 9.283], [3.224, 13.884, 9.794], [12.241, 1.465, 13.855], [5.877, 3.168, 12.516], [13.205, 4.865, 0.6], [0.684, 9.544, 12.922], [10.641, 5.661, 9.617], [12.174, 6.819, 3.252], [3.252, 7.271, 13.676], [12.21, 9.849, 12.655], [11.935, 13.702, 6.98], [7.231, 2.233, 4.148], [0.932, 11.651, 7.709], [9.85, 12.581, 6.5], [2.167, 0.575, 6.573], [10.619, 10.39, 0.465], [8.877, 12.692, 12.208], [11.616, 0.607, 9.259], [10.946, 3.314, 10.572], [6.788, 6.824, 7.155]], "Se": [[6.337, 7.649, 9.436], [0.873, 13.382, 9.346], [12.853, 6.47, 9.221], [7.541, 1.62, 6.402], [9.319, 13.096, 4.253], [12.394, 5.255, 5.501], [12.999, 13.54, 12.682], [0.785, 6.283, 1.655], [9.544, 7.331, 10.863], [0.928, 9.405, 4.864], [12.194, 0.402, 1.949], [4.643, 8.973, 4.451], [3.36, 7.727, 7.751], [6.035, 12.537, 5.753], [0.151, 2.88, 13.753], [13.049, 2.423, 9.895], [8.545, 12.791, 8.497], [11.314, 4.914, 1.942], [9.523, 8.214, 0.331], [9.14, 5.56, 7.681], [3.935, 1.289, 8.091], [3.707, 1.524, 4.763], [3.168, 11.856, 6.902], [1.904, 11.34, 11.927], [11.778, 10.928, 10.521], [10.288, 2.457, 12.795], [3.021, 6.136, 4.534], [0.582, 2.923, 3.689], [6.322, 0.684, 2.497], [12.052, 1.632, 5.681], [9.607, 7.099, 3.968], [7.463, 4.017, 10.743], [9.27, 12.34, 0.503], [11.502, 8.777, 7.11], [4.86, 12.147, 10.136], [1.407, 4.196, 7.628], [12.58, 5.783, 12.517], [4.786, 8.892, 12.442], [11.712, 10.254, 2.578], [4.309, 5.245, 11.901], [7.871, 10.714, 11.409], [5.358, 7.007, 1.39], [5.162, 12.297, 0.225], [3.128, 12.191, 3.068], [9.593, 1.924, 9.089], [3.402, 0.868, 11.94], [9.345, 2.924, 3.348], [0.422, 9.597, 8.748], [5.326, 4.471, 7.811], [7.267, 4.123, 0.405], [1.986, 9.463, 0.965], [6.145, 4.328, 4.295], [7.697, 9.491, 6.784], [7.338, 0.524, 12.122], [13.424, 12.142, 5.98], [3.4, 3.591, 1.428], [1.343, 7.71, 11.568], [7.709, 10.077, 2.732]]}}, "run_times": ["melt and quench on a learned NEP in LAMMPS, and an anneal on PET-MAD-S 1.6, 6 runs (96 to 101 atoms): 868 to 971 s each on 4 vCPUs (Intel Xeon).", "r²SCAN+rVV10 relaxation in VASP, 6 runs (96 to 101 atoms): 441 to 1,536 s each on 16 vCPUs (AMD EPYC, Intel Xeon).", "r²SCAN response to a field in VASP, 4 runs (96 to 101 atoms): 1,133 to 2,380 s each on 16 vCPUs (AMD EPYC, Intel Xeon).", "r²SCAN+rVV10 force constants in VASP, 4 runs (96 to 101 atoms): 408 to 703 s each on 16 vCPUs (AMD EPYC, Intel Xeon).", "r²SCAN+rVV10 elastic constants in VASP, 6 runs (96 to 101 atoms): 659 to 1,231 s each on 16 vCPUs (AMD EPYC, Intel Xeon).", "HSE06 levels in VASP, 4 runs (96 to 101 atoms): 119 to 208 s each on 16 vCPUs (AMD EPYC, Intel Xeon).", "r²SCAN optical spectrum in VASP, 4 runs (96 to 101 atoms): 327 to 1,011 s each on 16 vCPUs (AMD EPYC, Intel Xeon)."]}